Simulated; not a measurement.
{"formula": "SrAu2Sn", "space_group": "Pnma", "property": "band gap", "method": {"name": "HSE06, without phonons or spin–orbit coupling", "program": "dft", "known_error": "In our tests HSE06 closed several narrow gaps, of up to 0.3 eV, and an optical one of 0.75 eV. A zero can also be false where the real crystal has a lower symmetry."}, "values": {"band_gap_eV": 0.0, "band_gap_with_spin_orbit_eV": null}, "structure": {"cell": {"a": 8.398, "b": 7.146, "c": 6.672}, "sites": [["Sr", "4c", 0.0205, 0.25, 0.1637], ["Au", "8d", 0.2023, 0.0532, 0.5642], ["Sn", "4c", 0.3896, 0.25, 0.8464]], "relaxed_in": "r²SCAN", "starting_structure": "a calculated one from the Alexandria database"}, "ground_state": {"method": "r²SCAN", "program": "dft", "energy_above_hull_meV_per_atom": 30, "band_gap_eV": 0.0, "band_gap_with_spin_orbit_eV": 0.0, "magnetic_order": "none"}, "notes_on_the_results": {"notes": ["HSE06 with spin–orbit coupling wasn't run, since so plain a metal would have no gap with it either."]}, "run_times": {"this_property": ["HSE06 single point with band energies (16 atoms, 54 k-points, bands at 13 k-points): 74 s on 32 vCPUs (Intel Xeon)."]}}